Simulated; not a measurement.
{"formula": "Mg3WO6", "space_group": "P2_1/c", "property": "refractive index and optical absorption", "method": {"name": "r²SCAN by independent particles, moved to HSE06's gap, without excitons, local fields, phonons or spin–orbit coupling", "program": "dft", "known_error": "In our tests on 54 crystals with direct gaps over 1.2 eV, it missed the refractive index measured below the gap by 3% on average, while Abbe numbers were about a quarter too high, and absorption near the edge was often only half the measured."}, "notes": ["If p, d or f levels of W form a band edge, spin–orbit coupling mixes them, which can brighten a weak or forbidden transition, though not one that parity forbids, and can shrink the spread between polarisations.", "The onsets share the error of HSE06's gap. In our tests on 35 oxides of early transition metals to which it gave over 4 eV, HSE06's gap was always wider than the measured one, mostly an edge of absorption, by 1.0 eV on average.", "The remaining notes are on the crystal's structure and ground state.", "In a wide-gap oxide of Ti, V, Nb, Ta, Mo or W, the gap in r²SCAN is typically 0 to 15% below the measured edge of absorption, by our tests."], "caution": "Some of these results are doubtful; see the notes after them.", "values": {"refractive_index_at_long_wavelengths": 2.05, "electronic_permittivity": 4.2, "refractive_index_at_589_nm": 2.11, "refractive_index_at_589_nm_by_polarisation": {"at 3° from c": 2.07, "along b": 2.11, "nearly perpendicular to the bc plane": 2.15}, "birefringence_at_long_wavelengths": 0.06, "birefringence_at_589_nm": 0.071, "abbe_number": 24, "onset_of_direct_absorption_at_1_per_μm_eV": 4.71, "onset_above_band_gap_eV": 0.05, "onset_of_direct_absorption_at_10_per_μm_eV": 4.94, "direct_absorption_at_589_nm_per_μm": 0, "efficiency_of_an_ideal_solar_cell_0.5_μm_thick_by_direct_absorption_percent": 0.0}, "structure": {"cell": {"a": 5.095, "b": 5.3, "c": 9.093, "beta": 123.81}, "sites": [["Mg", "2a", 0, 0, 0], ["Mg", "4e", 0.2287, 0.0527, 0.7363], ["W", "2d", 0.5, 0, 0.5], ["O", "4e", 0.1316, 0.1764, 0.4456], ["O", "4e", 0.2507, 0.6978, 0.4172], ["O", "4e", 0.3925, 0.074, 0.2636]], "relaxed_in": "r²SCAN", "starting_structure": "a calculated one from the Materials Project"}, "ground_state": {"method": "r²SCAN", "program": "dft", "energy_above_hull_meV_per_atom": 62, "magnetic_order": "none"}, "notes_on_the_results": {"notes": ["Every transition is moved up by 1.02 eV, which makes the least direct gap 4.69 eV, as in HSE06. The band gap in HSE06 is 4.66 eV, and without phonons nothing is absorbed between the two.", "The transition across r²SCAN's least direct gap, at Γ, is weak: its Kane energy 2|p|²/m is 0.76 eV, as a mean over polarisations. The first transition at that point whose mean Kane energy is 1 eV or more lies 0.60 eV higher.", "Some polarisation reaches 1 per μm at 4.69 eV, and at 4.90 eV all of them do, a spread of 0.21 eV. The first polarisation lies along b and the last along c, 90° apart.", "Up to 12 eV, the mean ε₂, smoothed, has peaks of 8.7 at 5.5 eV and 4.7 at 11.0 eV.", "Spin–orbit coupling, which is left out, narrows the least direct gap by 0.09 eV, and may move the onsets by as much.", "The remaining notes are on the crystal's structure and ground state.", "Another structure of this formula, one from Alexandria in space group R-3, lies 29 meV per atom below the crystal."]}, "run_times": {"this_property": ["HSE06 single point with band energies (20 atoms, 24 k-points, bands at 7 k-points): 20 s on 16 vCPUs (AMD EPYC).", "r²SCAN single point with independent-particle optics, 2 runs (20 atoms, 90 k-points): 19 s (1 k-point for the optics, 42 empty bands) and 5.5 min (60 empty bands) on 4 vCPUs.", "Together these used 29 vCPU-minutes."]}}